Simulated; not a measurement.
{"formula": "CsCdAsS3", "space_group": "P2_1/c", "property": "band gap under pressure", "method": {"name": "r²SCAN+rVV10, from cells of slightly less and more volume with the shape and atoms relaxed, at 0 K", "program": "dft", "known_error": "In our tests of r²SCAN on nine mostly stiff crystals without moments, the gap's dE/d ln V was on average 1.0 eV from the measured one and its dE/dP 7 meV per GPa, though a soft crystal's error per GPa can be many times that."}, "notes": ["The remaining notes are on the crystal's structure and ground state.", "The gap in r²SCAN+rVV10 is typically 20 to 30% too narrow, by our tests."], "caution": "Some of these results are doubtful; see the notes after them.", "structure": {"cell": {"a": 10.201, "b": 6.622, "c": 13.987, "beta": 131.75}, "sites": [["Cs", "4e", 0.105, 0.201, 0.1792], ["Cd", "4e", 0.4852, 0.1812, 0.1446], ["As", "4e", 0.4043, 0.659, 0.0368], ["S", "4e", 0.2226, 0.0962, 0.4812], ["S", "4e", 0.2661, 0.6739, 0.3531], ["S", "4e", 0.34, 0.6379, 0.6343]], "relaxed_in": "r²SCAN+rVV10", "starting_structure": "a measured one from the Crystallography Open Database"}, "values": {"gap_slope_with_pressure_meV_per_GPa": -109, "gap_slope_with_log_volume_eV": 1.9, "least_direct_gap_slope_with_log_volume_eV": 0.91, "hydrostatic_bulk_modulus_GPa": 17.4}, "ground_state": {"method": "r²SCAN+rVV10", "program": "dft", "energy_above_hull_meV_per_atom": 0, "band_gap_eV": 2.92, "magnetic_order": "none"}, "notes_on_the_results": {"notes": ["With 2% less and more volume (steps of 0.02 in ln V), and the shape and atoms relaxed, the pressure changes by +0.36 and −0.34 GPa, which is a bulk modulus of 17.4 GPa. Each 1% of volume changes a by 0.48%, b by 0.30% and c by 0.17%, and the angles too.", "The r²SCAN+rVV10 gap changes by −39 meV when squeezed and by +37 meV when stretched, so dE/d ln V is 1.90 eV and dE/dP is −109.1 meV per GPa.", "The least direct gap changes by −19 meV when squeezed and by +17 meV when stretched, so its dE/d ln V is 0.91 eV and its dE/dP is −52.1 meV per GPa.", "A slope of under 1 eV in the volume is within the method's error, so even its sign is unsure."]}, "run_times": {"this_property": ["r²SCAN+rVV10 relaxation in a fixed cell, 9 runs (24 atoms, 54 k-points): from 23 s (3 steps) to 51 s (6 steps) on 16 vCPUs, summing to 4.9 min.", "r²SCAN+rVV10 single point with band energies, 3 runs (24 atoms, 18 k-points): from 12 s (bands at 24 k-points) to 14 s (bands at 28 k-points) on 16 vCPUs (AMD EPYC), summing to 39 s.", "Together these used 89 vCPU-minutes."]}}